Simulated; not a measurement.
{"formula": "Mg2TiPt9", "space_group": "P4/mmm", "property": "orbital make-up of the electronic states", "method": {"name": "r²SCAN, with Löwdin's projections of the states", "program": "our DFT code", "known_error": "In our tests on 61 crystals, our DFT code and VASP agreed within 0.05 eV on a centre and 1 point on a share nine times in ten, but another choice of orbitals often changes a share by 10 to 60% of itself, and typically moves a centre by 0.1 eV, or by 0.3 for an early metal's d and 0.7 for a metal's p."}, "notes": ["Our DFT code projects the states on free atoms' orbitals, made orthogonal by Löwdin's method, and our own script averages over energy, so counts and shares are approximate.", "A shell's centre is the mean energy of the middle 80% of its filled states, over all its element's atoms, and its marks are the means around their 10% and 90% points. Its count includes its share of the bonds, so a formally empty shell has one too.", "Energies are from the Fermi level, and states are counted down to −12 eV, or −17 for Ti 3d. A shell may have gaps between its marks, so its centre is a mean and needn't be a level. Weight in a distant band can pull a mark far out, and the centre too.", "Densities of states are of both spins, and are converged to about 5%, except beside narrow peaks and in dips. Those at the Fermi level are averaged over about 0.1 eV, so beside a steep edge they take in its tail.", "The rest of the states lies in shells that aren't named, such as most elements' outer s, or in no orbital, as between the atoms. Most metals' empty p shells aren't projected on, so their neighbours' counts and shares take in part of that weight.", "These states are calculated without spin–orbit coupling, which would split Pt 5d."], "structure": {"cell": {"a": 3.924, "c": 11.758}, "sites": [["Mg", "2g", 0, 0, 0.3351], ["Ti", "1a", 0, 0, 0], ["Pt", "1c", 0.5, 0.5, 0], ["Pt", "2e", 0, 0.5, 0.5], ["Pt", "2h", 0.5, 0.5, 0.3318], ["Pt", "4i", 0, 0.5, 0.1628]], "relaxed_in": "r²SCAN", "starting_structure": "a calculated one from the Alexandria database"}, "values": {"filled_shells": {"Ti 3d": {"electrons_per_atom": 2.8, "centre_eV": -2.97, "lower_mark_eV": -6.1, "upper_mark_eV": -0.5}, "Pt 5d": {"electrons_per_atom": 9.0, "centre_eV": -3.48, "lower_mark_eV": -5.8, "upper_mark_eV": -1.1}}, "states_at_the_fermi_level_per_eV_per_atom": 0.76, "mean_states_per_eV_per_atom_in_ranges_from_the_fermi_level": {"−1.5 to 0 eV": 0.79, "−0.3 to 0 eV": 0.71, "0 to 0.3 eV": 0.69, "0 to 1.5 eV": 0.43}, "shares_at_the_fermi_level_percent": {"Pt 5d": 79, "Ti 3d": 5, "the rest": 15}, "states_at_the_fermi_level_per_eV_per_atom_of_its_element": {"Ti 3d": 0.5, "Pt 5d": 0.8}}, "ground_state": {"method": "r²SCAN", "program": "our DFT code", "energy_above_hull_meV_per_atom": 4, "magnetic_order": "none"}, "notes_on_the_results": {"notes": ["Within 1.5 eV of the Fermi level the density of states, per eV and atom and averaged over about 0.1 eV, is highest (1.24) at the lower end of that range. Within 1.5 eV of the Fermi level it is lowest (0.088) at +0.75 eV."]}, "run_times": {"this_property": ["Our DFT code, r²SCAN single point with density of states (12 atoms, 243 k-points, 1,734-point k-mesh for the density of states): 24 s on 16 vCPUs (AMD EPYC)."]}}